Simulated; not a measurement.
{"formula": "Ti4Nb3Bi", "space_group": "P4/mmm", "property": "magnetocrystalline anisotropy and orbital moments", "method": {"name": "r²SCAN with spin–orbit coupling, in the projected form, by second variation, summed by tetrahedra, without the spins' canting", "program": "dft", "known_error": "On 20 ferromagnetic metals in our tests, given their measured structures and orders, it had the measured easy direction for 16 and the anisotropy constant within a factor of two for 10, but another order can reverse its sign. r²SCAN has no unique form for spins that can tilt. On 60 random magnets with small cells, in the DFT code but with smearing, older PAW data and coarser k-meshes, the spin–orbit part in its multicollinear form, which we trust less, differed from the projected form's by a median of 21%, and had the other sign for 6."}, "notes": ["With so heavy an element, second variation can be a third off a self-consistent result.", "The anisotropy is for 0 K, and includes the dipolar energy. We haven't tested the orbital moments against measurements.", "The remaining notes are on the crystal's structure and ground state.", "r²SCAN can give a metal moments that are too large, or that the real one lacks, and can choose the wrong order."], "structure": {"cell": {"a": 4.731, "c": 6.556}, "sites": [["Ti", "4i", 0, 0.5, 0.2349], ["Nb", "1a", 0, 0, 0], ["Nb", "1b", 0, 0, 0.5], ["Nb", "1c", 0.5, 0.5, 0], ["Bi", "1d", 0.5, 0.5, 0.5]], "relaxed_in": "r²SCAN", "starting_structure": "a calculated one from the Alexandria database"}, "values": {"anisotropy_constant_MJ_per_m3": -0.048, "anisotropy_energy_meV_per_magnetic_atom": -0.011, "easy_plane_at_right_angles_to": "c", "direction_is_clear_of_the_k_point_error": false, "orbital_moments_μB": {"spins along c": {"Ti": -0.023}, "spins along a": {"Ti": -0.026}}}, "ground_state": {"method": "r²SCAN", "program": "dft", "energy_above_hull_meV_per_atom": 55, "magnetic_order": "antiferromagnetic"}, "notes_on_the_results": {"notes": ["In the calculated order, spins are opposed in all of the Ti–Ti pairs at 3.08 Å and in all at 3.35 Å. The real crystal's pattern can be another.", "Spin–orbit coupling is added to the collinear state by second variation. In r²SCAN the spin moments within atomic spheres are Ti ±0.89 μB.", "The spins come out lying in the plane at right angles to c. Along c they cost 0.0110 meV per magnetic atom more, so K = −0.048 MJ/m³, to within about 0.072 from the k-points and how they are summed. K is too near its error, so which direction is easier isn't settled.", "In meV per magnetic atom, the energy along a less that along c is made of −0.0041 from spin–orbit coupling in second variation with smearing, −0.0063 from removing the smearing and −0.0006 from the dipolar fields between the atoms (without a sample's shape). Half the change in each element's spin–orbit energy is Ti −0.0031, Nb +0.0022, Bi +0.0006. That splits what two elements cause together equally between them, and would add up to the first part if second order were exact. Here the shares add up to −0.0002, which is far from it, so they are at best a rough guide to which element causes the anisotropy.", "Orbital moments are means over a site's atoms, projected on orthogonalised (Löwdin) atomic orbitals, in second variation, and positive where parallel to the atom's spin.", "The dipolar part is summed over the spin density of the run without spin–orbit coupling. It leaves out each atom's field on itself, taking an atom to be all the points that lie nearest to it.", "In its projected form, r²SCAN sees the spin density only along the direction that is being tested, so a tilt of the spins away from that direction has no exchange field. Symmetry lets the spins cant when they lie along some of these directions. The projected form leaves out the energy of that canting, which can exceed the whole anisotropy, and reverse its sign.", "By the DFT code's own check, second variation's spin–orbit part may be off even in sign, through terms of higher order in the coupling or too coarse a k-mesh.", "The finest k-mesh has 6,912 points. The directions' energies are summed on it by tetrahedra, which have no smearing but converge more slowly with the k-mesh. The density, the spin and orbital moments and the elements' shares have a Gaussian smearing of 0.1 eV. The PAW data and the cutoff, of 396 eV, are the defaults of the DFT code."]}, "run_times": {"this_property": ["r²SCAN single point (8 atoms, 256 k-points, spin-polarised): 18 s on 4 vCPUs (Intel Xeon).", "NumPy and SciPy, dipolar sum over the spin density: 3 s on 4 vCPUs (Intel Xeon).", "r²SCAN single point with force-theorem magnetic anisotropy, continued from the converged state, 2 runs (8 atoms, 256 k-points, spin-polarised): 2.3 min (2,048-point k-mesh for the non-self-consistent bands) and 4.7 min (6,912-point k-mesh for the non-self-consistent bands) on 4 vCPUs (Intel Xeon).", "Together these used 30 vCPU-minutes."]}}